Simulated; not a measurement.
{"formula": "Tl2AmP4O12", "space_group": "I-4", "property": "refractive index and optical absorption", "method": {"name": "r²SCAN by independent particles, moved to HSE06's gap, without excitons, local fields, phonons or spin–orbit coupling", "program": "dft", "known_error": "In our test on PbTe, whose gap spin–orbit coupling nearly closes, this method falsely made it a solar cell of 28% efficiency."}, "notes": ["Spin–orbit coupling, which is left out, splits a partly filled f shell, and may change the gap and this spectrum markedly.", "The onsets share the error of HSE06's gap. We have no test on such magnets, and in our tests on four magnetic dioxides of actinides HSE06 missed the measured gap by 0.3 eV on average.", "Coordinates of k are in the reciprocal axes of the conventional cell.", "The remaining notes are on the crystal's structure and ground state.", "Nearly all the compounds of Am from which the hull is built are copies of like elements' compounds, so a missing competing phase is likelier than usual.", "A partly filled 5f shell has several states in r²SCAN, and a calculation can end in one that is up to 0.1 eV per atom above the lowest, with another gap and another ranking of the magnetic orders. In our tests against measurement, r²SCAN bound trivalent americium too weakly, by about 0.8 eV for each Am atom, and tetravalent by 0.4. So it can make americium divalent where it really isn't.", "The ground state's moments on americium are the spins alone, without the orbital moments that spin–orbit coupling brings. In trivalent americium, the usual kind, the orbital moment cancels the spin, so americium may really have no moment.", "r²SCAN puts the filled 5f levels of americium too high and the empty ones too low, so the real gap may be much wider than r²SCAN's, as it was by 1.5 to 2 eV in our tests of three dioxides.", "With spin–orbit coupling a gap in r²SCAN is usually too narrow, so it needn't be nearer the real one than the gap without.", "r²SCAN can choose the wrong magnetic order, or give one to a crystal that really has none."], "caution": "Some of these results are doubtful; see the notes after them.", "values": {"refractive_index_at_long_wavelengths": 1.87, "electronic_permittivity": 3.49, "refractive_index_at_589_nm": 1.77, "refractive_index_at_589_nm_by_polarisation": {"across c": 1.79, "along c": 1.74}, "birefringence_at_long_wavelengths": 0.046, "birefringence_at_589_nm": 0.047, "abbe_number": null, "onset_of_direct_absorption_at_1_per_μm_eV": 1.4, "onset_above_band_gap_eV": 0.11, "onset_of_direct_absorption_at_10_per_μm_eV": 6.35, "direct_absorption_at_589_nm_per_μm": 1.5, "efficiency_of_an_ideal_solar_cell_0.5_μm_thick_by_direct_absorption_percent": 28.7}, "structure": {"cell": {"a": 7.583, "c": 10.284}, "sites": [["Tl", "4e", 0, 0, 0.1674], ["Am", "2c", 0, 0.5, 0.25], ["P", "8g", 0.1543, 0.2158, 0.5315], ["O", "8g", 0.0525, 0.8098, 0.5658], ["O", "8g", 0.12, 0.6804, 0.0447], ["O", "8g", 0.1881, 0.7512, 0.3428]], "relaxed_in": "r²SCAN", "starting_structure": "a guess, made by putting other elements into another crystal's structure, with its cell estimated from like compounds, by learned potentials and a fit to DFT's volumes"}, "ground_state": {"method": "r²SCAN", "program": "dft", "energy_above_hull_meV_per_atom": 41, "magnetic_order": "ferromagnetic"}, "notes_on_the_results": {"notes": ["Spin–orbit coupling takes much of r²SCAN's gap, so this spectrum, which lacks it, may be far from the real one.", "Every transition is moved up by 1.08 eV, which makes the least direct gap 1.36 eV, as in HSE06. The band gap in HSE06 is 1.29 eV, and without phonons nothing is absorbed between the two.", "The transition across r²SCAN's least direct gap, at the zone-boundary point k = (0, 0, 1), is forbidden or nearly so: its Kane energy 2|p|²/m is under 0.01 eV. No transition at that point up to 3.0 eV higher has a mean Kane energy of 1 eV.", "The polarisations' onsets lie close together: their spread, from where one reaches 1 per μm to where all do, is 0.01 eV.", "Up to 8 eV, the mean ε₂, smoothed by 0.1 eV, has 6 peaks, of which the lowest in energy and the most prominent are 1.7 at 1.7 eV, 0.49 at 4.8 eV, 2.7 at 6.5 eV and 2.4 at 7.3 eV.", "Light of 589 nm lies above the direct gap, so the index there is the real part of a complex one, which we haven't tested and which can change fast with the wavelength. The mean index rises by 0.1890 from 656 to 486 nm, for an Abbe number of 4.1, which doesn't count, since the crystal absorbs at or near those wavelengths.", "Sunlight (AM1.5G) offers 36.1 mA/cm² above the band gap of 1.29 eV, of which a film 500 nm thick on a mirror, with no reflection at its front, absorbs 31.5 by direct transitions. With only the radiative loss of a perfect absorber with that gap, a film's efficiency would be 28.7%. That is as uncertain as the absorption near the edge.", "The shift exceeds the gap that it corrects, so the strength of the absorption near the edge is uncertain. Where that absorption is strong, the index is uncertain too, even at long wavelengths. In a magnet one shift for all transitions is crude, and those within an ion's own shell, which colour many such crystals, are missing. With Tl and Am, spin–orbit coupling could lower the edge by anything from almost nothing to about 1.2 eV, and no value from this spectrum is corrected for that. If p, d or f levels of Tl and Am form a band edge, spin–orbit coupling mixes them, which can brighten a weak or forbidden transition, though not one that parity forbids. r²SCAN misplaces the f levels of Am, so the transitions from or to them are unreliable.", "The remaining notes are on the crystal's structure and ground state.", "The spins lie 7.4 Å or more apart and hardly couple, so they would be paramagnetic at all but the lowest temperatures."]}, "run_times": {"this_property": ["HSE06 single point with band energies (19 atoms, 3×3×3 k-mesh, bands at 4 k-points, spin-polarised): 3.0 min on 16 vCPUs (Intel Xeon).", "PBEsol+U single point (19 atoms, 2×2×2 k-mesh, spin-polarised): 14 s on 4 vCPUs (Intel Xeon).", "HSE06 single point (19 atoms, 3×3×3 k-mesh, spin-polarised): 1.8 min on 16 vCPUs (Intel Xeon).", "r²SCAN single point with independent-particle optics, 2 runs (19 atoms, 128 k-points, spin-polarised): 63 s (1 k-point for the optics, 35 empty bands) and 7.6 min (74 empty bands, k·p interpolation between the k-points) on 16 vCPUs (Intel Xeon).", "Together these used 3.6 vCPU-hours."]}}